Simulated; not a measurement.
{"formula": "Rh5GaSn2", "space_group": "Pbam", "property": "electric field gradients and quadrupole couplings", "method": {"name": "r²SCAN", "program": "dft", "known_error": "In our tests on 74 crystals, 83 quadrupole couplings of various elements lay typically 10% from the measured ones, and within 25% four times in five, though small ones can be far off."}, "notes": ["The gradients are for atoms at rest. Vzz is the tensor's principal value of largest size. A coupling is the size of eQVzz/h, for the isotope's tabulated quadrupole moment Q (Stone, IAEA, INDC(NDS)-0833, 2021). A site's number counts its element's sites in the structure's order.", "Spin–orbit coupling is left out, which can move the gradients at and beside Sn. In our tests it moved some heavy elements' by next to nothing, and Bi's in Bi₂Se₃ by over half."], "caution": "Some of these results are doubtful; see the notes after them.", "values": {"sites": {"Rh1": {"Vzz_1e21_V_per_m2": -4.13, "asymmetry": 0.48}, "Rh2": {"Vzz_1e21_V_per_m2": -5.29, "asymmetry": 0.01}, "Rh3": {"Vzz_1e21_V_per_m2": 4.76, "asymmetry": 0.68}, "Ga": {"Vzz_1e21_V_per_m2": 4.93, "asymmetry": 0.35, "Vzz_axis": "at 60° to its shortest bond (to Rh)", "isotope": "69Ga", "quadrupole_coupling_size_MHz": 20.4, "highest_NQR_line_MHz": 10.4}, "Sn": {"Vzz_1e21_V_per_m2": 8.2, "asymmetry": 0.42}}}, "structure": {"cell": {"a": 5.475, "b": 10.527, "c": 4.218}, "sites": [["Rh", "2a", 0, 0, 0], ["Rh", "4g", 0.1213, 0.2683, 0], ["Rh", "4h", 0.1673, 0.6039, 0.5], ["Ga", "2c", 0, 0.5, 0], ["Sn", "4h", 0.1465, 0.8581, 0.5]], "relaxed_in": "r²SCAN", "starting_structure": "a calculated one from the Alexandria database"}, "ground_state": {"method": "r²SCAN", "program": "dft", "energy_above_hull_meV_per_atom": 6, "magnetic_order": "none"}, "notes_on_the_results": {"notes": ["By Löwdin's projections, Ga's p orbital along the axis of Vzz holds 0.72 electrons, and the two across it 0.78 each on average. These counts move charge from anions to cations, so they compare only between sites with like neighbours, and to about 0.03 electron. In our tests an imbalance of under 0.2 electron followed the gradient poorly.", "At Rh1, Rh2, Rh3 and Sn, a coarser mesh of k-points may change the gradient by up to a quarter, or by 0.04 × 10²¹ V/m² where it is small."]}, "run_times": {"this_property": ["r²SCAN single point with electric field gradients, 2 runs (16 atoms): 15 s (378 k-points) and 23 s (780 k-points) on 16 vCPUs (AMD EPYC).", "r²SCAN single point (16 atoms, 378 k-points): 25 s on 16 vCPUs (AMD EPYC).", "Together these used 17 vCPU-minutes."]}}